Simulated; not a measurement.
{"material": "amorphous Ge₄₅Sb₂₅Se₃₀", "family": "selector and phase-change alloys", "design": {"base": "Ge", "second": "Se", "second_percent": 30, "third": "Sb", "third_percent": 25, "fourth": null, "fourth_percent": 0}, "nominal_atomic_percent": {"Ge": 45.0, "Sb": 25.0, "Se": 30.0}, "method": "One cell of this glass, which learned potentials quenched from the melt and DFT then relaxed. One cell's values scatter about the glass's. The melts were cooled under a load, which was chosen to bring six trial glasses near their measured densities. So fast a quench leaves more disorder than a real glass has, and the composition may really crystallise or unmix. The cells were relaxed in r²SCAN+rVV10 at one k-point, without spin, first by VASP and then more tightly by our DFT code, which moved this cell's atoms by up to 0.03 Å. The density, the neighbours, the spectrum and HSE06's levels are our DFT code's, of the cells as it left them. The moduli, the formation energy and any dielectric constant are VASP's, of the cells as VASP had left them. A cell counts as relaxed if no force is over 0.15 eV/Å. A learned potential proposes how the ions follow a strain or a field, and directions in which it slides are pinned. That can leave one cell's modulus a fifth too high. The moduli are Voigt's averages, an upper bound. Neighbours are counted within 0.4 Å of the sum of their covalent radii but not across four-membered rings, and their means are over the atoms. The mean bond length averages each kind of bond's median. The formation energy is from the elements' crystals and molecules, whose runs had their own cutoff and k-meshes, with no correction. The electrons' responses are plain r²SCAN's. The spectrum is our DFT code's, of independent electrons on a 2×2×2 mesh, with the empty bands raised by HSE06's shift. Tauc's line is fitted where α is 100,000 to 400,000 per cm. The index is at 1550 nm, from that spectrum alone. The index leaves out the defects' absorption, below the Tauc gap or under 0.25 eV in r²SCAN. A nearly gapless cell's index can be a fifth from the others'. In plain r²SCAN this cell's gap is 0.32 eV at Γ, but it has none on the spectrum's mesh, so a gap at Γ overstates its band gap.", "check_against_measurements": {"summary": "Against measurements on chalcogenide films and glasses, this method's mean error, and its root-mean-square error in a change, were: density 3% low and 4% (32 cases, and 1 with no value); Young's modulus 14% low and 20% (32 cases); index 7% high and 11% (18 cases); dielectric constant κ 4% high and 24% (8 cases, and 2 with no value); Tauc gap 22% low and 29% (27 cases). Over amorphous materials of all sorts, they were 1% high and 2% for 50 bond lengths, and 1% high and 13% for 53 coordination numbers. Between like materials the Tauc gap did no better than predicting no change. There were too few cases to judge dielectric constant κ. No formation energy or thermal conductivity was compared. The check didn't have our DFT code's relaxation, spectra and levels, so the errors with those are untested.", "properties": {"density": {"bar": "met", "least_change_taken_as_resolved": "10%"}, "Young's modulus": {"bar": "missed, with an error in a change of 20%, against a bar of 13% and 44% for predicting no change", "least_change_taken_as_resolved": "22%"}, "refractive index": {"bar": "missed, with an error in a change of 11%, against a bar of 3.5% and 22% for predicting no change", "least_change_taken_as_resolved": "13%"}, "mean bond length": {"bar": "missed, with an error in a change of 2.7% among films, against a bar of 2% and 22% for predicting no change", "least_change_taken_as_resolved": "4%"}, "mean coordination number": {"bar": "missed, with an error in a change of 13% (15% among films), against a bar of 10% and 69% for predicting no change", "least_change_taken_as_resolved": "17%"}}, "failed": {"Tauc gap, between like materials": "an error in a change of 29%, against a bar of 9% and 24% for predicting no change"}}, "atoms_in_the_cell": {"Ge": 44, "Sb": 24, "Se": 29}, "density_g_per_cm3": 5.367, "youngs_modulus_gpa": null, "mean_coordination": 3.32, "mean_bond_length_angstrom": 2.599, "formation_energy_ev_per_atom": 0.011, "refractive_index": null, "bulk_modulus_gpa": null, "shear_modulus_gpa": null, "hse06_gap_between_levels_at_gamma_ev": 0.431, "failures": ["It gave no response to a field. As VASP had left it, its gap in r²SCAN is under 0.25 eV, which is too narrow for a finite field."], "structure_from_the_learned_potential": {"cubic_cell_side_angstrom": 13.799, "positions_angstrom": {"Ge": [[10.567, 0.02, 11.271], [7.672, 11.385, 12.776], [1.55, 12.981, 8.826], [0.372, 1.391, 8.784], [9.272, 7.968, 12.555], [4.091, 12.095, 12.186], [10.763, 6.993, 0.523], [6.625, 5.104, 4.739], [4.166, 10.758, 0.472], [11.658, 1.615, 8.134], [11.029, 4.936, 12.918], [3.321, 9.854, 4.028], [9.02, 7.321, 2.268], [8.446, 0.038, 12.679], [1.583, 13.382, 2.721], [12.795, 4.834, 9.633], [3.672, 11.869, 2.635], [9.197, 1.721, 0.586], [6.47, 9.857, 0.539], [6.787, 3.888, 2.625], [6.522, 0.401, 4.182], [7.784, 9.339, 4.992], [4.237, 0.601, 13.003], [10.014, 10.236, 5.607], [3.655, 10.613, 6.376], [2.12, 6.261, 10.005], [7.587, 5.621, 1.086], [7.014, 12.458, 8.587], [4.72, 2.014, 4.668], [10.017, 13.414, 3.247], [13.335, 7.818, 11.664], [8.033, 9.715, 2.465], [1.927, 2.822, 7.501], [1.667, 9.37, 11.657], [3.355, 12.975, 7.17], [0.203, 11.262, 7.757], [13.535, 10.452, 3.764], [11.672, 1.411, 0.59], [1.898, 11.87, 11.061], [7.13, 3.449, 11.758], [0.756, 13.763, 12.251], [4.458, 6.256, 4.578], [8.348, 1.704, 2.962], [8.828, 3.981, 13.473]], "Sb": [[2.409, 1.064, 5.524], [9.271, 6.731, 8.111], [10.855, 6.533, 10.754], [8.753, 6.762, 4.999], [6.224, 10.15, 7.125], [0.869, 3.778, 3.653], [7.507, 8.637, 9.275], [4.406, 2.851, 2.094], [5.769, 6.532, 10.202], [11.231, 8.707, 7.384], [10.65, 12.806, 5.786], [13.186, 3.547, 13.777], [3.64, 2.467, 11.074], [0.666, 4.901, 6.354], [12.18, 10.36, 9.555], [5.979, 3.378, 6.61], [6.655, 7.445, 13.0], [11.256, 9.195, 3.498], [8.683, 2.281, 6.85], [12.177, 6.975, 5.106], [0.661, 2.479, 11.24], [0.846, 7.203, 1.577], [3.785, 4.427, 8.723], [1.132, 8.298, 4.315]], "Se": [[2.833, 8.808, 13.783], [6.946, 1.119, 11.134], [4.946, 4.152, 12.593], [12.261, 13.165, 12.99], [0.132, 6.928, 8.809], [5.753, 0.717, 1.009], [9.707, 11.418, 1.777], [7.529, 4.547, 9.688], [1.982, 0.687, 0.457], [0.53, 11.39, 1.749], [5.939, 11.962, 3.696], [9.647, 10.274, 11.974], [1.119, 5.964, 12.207], [9.796, 2.831, 4.588], [1.732, 9.497, 7.354], [5.05, 8.287, 3.444], [3.361, 8.327, 10.184], [2.925, 5.297, 2.914], [12.635, 8.55, 0.341], [7.914, 13.631, 6.19], [12.782, 5.426, 2.752], [10.927, 2.238, 10.467], [10.815, 12.569, 9.222], [11.883, 4.08, 7.45], [5.985, 11.237, 10.942], [3.183, 6.399, 6.566], [12.192, 0.613, 2.74], [13.464, 12.187, 5.495], [5.122, 0.181, 8.367]]}}, "structure_relaxed_by_dft": {"cubic_cell_side_angstrom": 13.753, "positions_angstrom": {"Ge": [[10.552, 0.086, 11.334], [7.668, 11.353, 12.786], [1.496, 12.97, 8.838], [0.455, 1.469, 8.727], [9.062, 7.993, 12.074], [4.239, 12.184, 12.03], [10.495, 7.064, 0.254], [6.443, 5.096, 4.803], [4.139, 10.841, 0.355], [11.677, 1.61, 8.128], [10.975, 4.904, 12.866], [3.248, 9.762, 3.955], [9.091, 7.205, 2.277], [8.452, 0.03, 12.758], [1.61, 13.337, 2.76], [13.137, 4.725, 9.536], [3.638, 11.793, 2.562], [9.186, 1.739, 0.677], [6.403, 9.893, 0.636], [6.758, 3.906, 2.688], [6.467, 0.273, 3.997], [7.658, 9.258, 5.123], [4.653, 0.794, 12.759], [9.895, 10.187, 5.634], [3.596, 10.566, 6.292], [2.289, 6.378, 9.92], [7.568, 5.616, 1.14], [6.927, 12.025, 8.48], [4.624, 1.795, 4.552], [9.997, 13.523, 3.433], [13.493, 7.694, 11.723], [7.987, 9.645, 2.567], [2.003, 2.927, 7.414], [1.709, 9.421, 11.551], [3.248, 12.898, 7.117], [0.111, 11.251, 7.822], [13.338, 10.527, 3.802], [11.667, 1.513, 0.72], [1.937, 11.928, 11.096], [7.061, 3.419, 11.74], [0.83, 0.043, 12.387], [4.298, 6.201, 4.351], [8.334, 1.803, 3.017], [8.762, 3.962, 13.441]], "Sb": [[2.254, 1.069, 5.489], [9.48, 6.622, 8.091], [11.271, 6.285, 10.626], [8.617, 6.692, 5.121], [5.948, 9.691, 7.239], [0.837, 3.658, 3.49], [7.881, 8.433, 9.493], [4.54, 2.655, 1.997], [5.863, 6.549, 10.302], [11.323, 8.696, 7.319], [10.541, 12.756, 5.935], [13.155, 3.643, 13.752], [3.694, 2.504, 10.634], [0.596, 4.872, 6.186], [12.057, 10.358, 9.611], [5.802, 3.166, 6.503], [6.592, 7.499, 13.135], [11.101, 9.243, 3.415], [8.552, 2.228, 6.815], [12.102, 6.943, 5.001], [0.781, 2.512, 11.172], [0.735, 7.164, 1.605], [3.849, 4.565, 8.618], [0.964, 8.354, 4.319]], "Se": [[2.766, 8.892, 13.715], [6.84, 1.038, 11.189], [4.84, 4.102, 12.433], [12.237, 13.217, 13.064], [0.297, 6.889, 8.66], [5.846, 0.423, 1.135], [9.569, 11.543, 1.957], [7.574, 4.56, 9.743], [1.901, 0.825, 0.642], [0.368, 11.467, 1.789], [5.782, 11.743, 3.786], [9.727, 10.322, 12.261], [1.435, 5.952, 12.159], [9.766, 2.993, 4.676], [1.599, 9.501, 7.261], [4.896, 8.187, 3.164], [3.455, 8.487, 10.089], [2.888, 5.12, 2.644], [12.51, 8.502, 0.243], [7.815, 13.54, 6.116], [12.669, 5.347, 2.602], [10.863, 2.26, 10.467], [10.715, 12.548, 9.322], [11.901, 4.051, 7.467], [6.061, 10.981, 10.897], [2.857, 6.548, 6.144], [12.217, 0.817, 2.904], [13.334, 12.217, 5.582], [5.104, 13.687, 8.337]]}}, "structure_as_vasp_had_left_it": {"cubic_cell_side_angstrom": 13.768, "positions_angstrom": {"Ge": [[10.56, 0.08, 11.349], [7.671, 11.37, 12.801], [1.501, 12.975, 8.849], [0.451, 1.459, 8.726], [9.069, 8.006, 12.087], [4.237, 12.197, 12.051], [10.508, 7.071, 0.251], [6.453, 5.106, 4.812], [4.139, 10.857, 0.367], [11.68, 1.605, 8.132], [10.978, 4.905, 12.872], [3.252, 9.765, 3.968], [9.1, 7.215, 2.276], [8.455, 0.034, 12.771], [1.596, 13.364, 2.758], [13.142, 4.723, 9.555], [3.627, 11.806, 2.578], [9.194, 1.74, 0.682], [6.409, 9.913, 0.643], [6.767, 3.914, 2.695], [6.474, 0.274, 3.995], [7.671, 9.273, 5.124], [4.653, 0.796, 12.784], [9.91, 10.201, 5.644], [3.601, 10.564, 6.308], [2.297, 6.373, 9.93], [7.568, 5.629, 1.141], [6.943, 12.061, 8.489], [4.628, 1.797, 4.558], [10.017, 13.545, 3.446], [13.506, 7.706, 11.728], [8.001, 9.659, 2.568], [2.007, 2.923, 7.418], [1.718, 9.424, 11.559], [3.25, 12.903, 7.122], [0.112, 11.253, 7.836], [13.357, 10.536, 3.804], [11.68, 1.521, 0.721], [1.934, 11.937, 11.113], [7.064, 3.423, 11.753], [0.817, 0.046, 12.395], [4.307, 6.209, 4.345], [8.346, 1.813, 3.026], [8.763, 3.967, 13.458]], "Sb": [[2.251, 1.061, 5.488], [9.487, 6.622, 8.1], [11.271, 6.294, 10.63], [8.635, 6.701, 5.12], [5.97, 9.711, 7.25], [0.838, 3.664, 3.478], [7.885, 8.45, 9.502], [4.542, 2.664, 1.996], [5.861, 6.557, 10.315], [11.341, 8.698, 7.325], [10.568, 12.774, 5.954], [13.175, 3.652, 13.755], [3.694, 2.5, 10.653], [0.594, 4.874, 6.191], [12.065, 10.361, 9.627], [5.812, 3.168, 6.514], [6.593, 7.518, 13.148], [11.112, 9.255, 3.414], [8.57, 2.232, 6.832], [12.114, 6.941, 5.006], [0.768, 2.522, 11.173], [0.747, 7.173, 1.591], [3.867, 4.559, 8.625], [0.966, 8.352, 4.317]], "Se": [[2.78, 8.893, 13.726], [6.837, 1.039, 11.2], [4.839, 4.109, 12.448], [12.243, 13.228, 13.09], [0.301, 6.879, 8.665], [5.861, 0.431, 1.143], [9.594, 11.555, 1.966], [7.584, 4.57, 9.758], [1.905, 0.831, 0.634], [0.369, 11.477, 1.787], [5.774, 11.758, 3.811], [9.734, 10.338, 12.277], [1.435, 5.956, 12.171], [9.784, 3.001, 4.686], [1.598, 9.497, 7.271], [4.908, 8.199, 3.163], [3.464, 8.489, 10.088], [2.895, 5.13, 2.634], [12.524, 8.514, 0.241], [7.835, 13.555, 6.124], [12.687, 5.354, 2.594], [10.87, 2.257, 10.48], [10.73, 12.559, 9.332], [11.912, 4.051, 7.477], [6.064, 10.999, 10.913], [2.856, 6.543, 6.138], [12.241, 0.84, 2.911], [13.357, 12.227, 5.59], [5.104, 13.71, 8.342]]}}, "notes_on_the_results": {"why_null": "Values of refractive_index that aren't known to be sound are left out. Values of youngs_modulus_gpa, bulk_modulus_gpa and shear_modulus_gpa that aren't known to be sound are left out."}, "run_times": ["melt and quench on a learned NEP in LAMMPS, and an anneal on PET-MAD-S 1.6, 6 runs (97 to 103 atoms): 904 to 1,262 s each on 4 vCPUs (AMD EPYC, Intel Xeon).", "r²SCAN+rVV10 relaxation in our DFT code, 6 runs (97 to 103 atoms): 72 to 209 s each on 8 vCPUs (AMD EPYC, Intel Xeon).", "r²SCAN optical spectrum and HSE06 levels in our DFT code, 6 runs (97 to 103 atoms): 104 to 709 s each on 16 vCPUs (AMD EPYC, Intel Xeon)."]}